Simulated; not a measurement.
{"formula": "Ca3Al3NbSi2O14", "space_group": "P321", "property": "piezoelectric response", "method": {"name": "r²SCAN, from the Berry phases and stresses of strained cells, the Born charges and the vibrations at Γ, at 0 K", "program": "dft", "known_error": "In our tests of r²SCAN on three crystals like wurtzite, d₃₃ was 2 to 20% from the measured one, and a soft crystal's coefficients, or those whose electrons' and atoms' parts largely cancel, can be much further off."}, "notes": ["The coefficients are the independent ones of one domain, in Voigt's notation, with x along a and y in the plane of a and b. e is for a held strain, and d for a free crystal.", "The remaining notes are on the crystal's structure and ground state.", "In a wide-gap oxide of Ti, V, Nb, Ta, Mo or W, the gap in r²SCAN is typically 0 to 15% below the measured edge of absorption, by our tests."], "structure": {"cell": {"a": 8.011, "c": 4.911}, "sites": [["Ca", "3e", 0.4232, 0, 0], ["Al", "3f", 0.7435, 0, 0.5], ["Nb", "1a", 0, 0, 0], ["Si", "2d", "1/3", "2/3", 0.4558], ["O", "2d", "1/3", "2/3", 0.7812], ["O", "6g", 0.0905, 0.2269, 0.7579], ["O", "6g", 0.155, 0.6835, 0.3197]], "relaxed_in": "r²SCAN", "starting_structure": "a calculated one from the Materials Cloud three-dimensional crystals database, as copied in the data set Massive Atomic Diversity"}, "values": {"largest_longitudinal_e_C_per_m2": 0.32, "largest_longitudinal_d_pC_per_N": 3.5, "largest_shear_d_pC_per_N": 8.9, "size_of_hydrostatic_d_pC_per_N": 0.0, "largest_longitudinal_g_mV_m_per_N": 26.8, "largest_thickness_coupling_k2_percent": 0.5, "largest_shear_thickness_coupling_k2_percent": 2.8, "largest_clamped_film_e31f_C_per_m2": 0.73, "largest_harvesting_figure_GPa": 4.3, "e_C_per_m2": {"e11": -0.32, "e14": 0.39}, "d_pC_per_N": {"d11": -3.5, "d14": 7.5}, "elastic_constants_GPa": {"C11": 163, "C12": 73.7, "C13": 80.1, "C33": 240, "C44": 50.4, "C14": -1.7}}, "ground_state": {"method": "r²SCAN", "program": "dft", "energy_above_hull_meV_per_atom": 17, "magnetic_order": "none"}, "notes_on_the_results": {"notes": ["The longitudinal e is largest in size along a, at −0.32 C/m². Of that, +0.08 comes from the electrons with the atoms held, and −0.40 from the atoms' shifts.", "A plate's most nearly longitudinal thickness vibration has a coupling k² of up to 0.5%, with the plate's normal along a. Along it, the static permittivity with the cell held is 14.0, and the stiffness against stretching is 163 GPa. A shear thickness vibration's k² is up to 2.8%, with the normal along (x, y, z) = (0.00, −0.93, 0.37). Its motion is along (x, y, z) = (1.00, 0.00, 0.00), with an e of 0.41 C/m² in size and a stiffness at zero field of 46.7 GPa. The static permittivity along that normal is 14.5.", "In a film that its substrate holds in the plane, the transverse coefficient e₃₁,f, which is the charge on its faces for a stretch in the plane, is up to 0.73 C/m² in size, with the film's normal along a. With that normal, e₃₁,f is +0.73 C/m² for a stretch along (x, y, z) = (0.00, 0.83, 0.56), against −0.10 for one across that. Of the +0.73, −0.05 comes from the electrons with the atoms held, and +0.78 from the atoms' shifts, which follow the vibration at 105 cm⁻¹ (79% Ca and 14% O, by kinetic energy). The harvesting figure e₃₁,f²/ε is up to 4.3 GPa, with the normal along a, where the film's relative permittivity is 14.1.", "In size, the largest longitudinal d is 3.5 pC/N, along a. The largest voltage coefficient g of a plate with electrodes on its faces, which is d over the free crystal's permittivity, both along its normal, is 26.8 mV m/N, along a. The largest shear coefficient of any cut is 8.9 pC/N in size, with the field along (x, y, z) = (0.00, 0.93, 0.36), and the shear in the plane normal to the field. The crystal isn't polar, so an equal pressure on all sides gives no polarisation."]}, "run_times": {"this_property": ["r²SCAN DFPT Γ-point phonons, permittivity and Born charges with their ground state (23 atoms, 36 k-points, 36-point k-mesh for the density and further k-points of its own for the field's response): 42 s on 16 vCPUs (AMD EPYC).", "r²SCAN single point with Berry-phase polarisation, 5 runs (23 atoms, 45 k-points): 24 to 37 s each on 4 vCPUs (AMD EPYC), summing to 2.8 min.", "Together these used 22 vCPU-minutes."]}}